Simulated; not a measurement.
{"formula": "In3O3N", "space_group": "R-3m", "property": "effective masses", "method": {"name": "r²SCAN without spin–orbit coupling or phonons, as the bare bands' conductivity masses, averaged over each edge's carriers at 300 K", "program": "The DFT code and BoltzTraP2 26.3.1"}, "notes": ["A carrier's mass is the harmonic mean over directions.", "The distance to the next band is the least at one k-point, among the states within 0.1 eV of the edge.", "The remaining notes are on the crystal's structure and ground state.", "The gap of an oxide of Zn, Cd, In or tetravalent Sn in r²SCAN is often half the real one."], "caution": "Some of these results are doubtful; see the notes after them.", "values": {"electron_mass_mₑ": 0.16, "electron_masses_by_direction_mₑ": {"in the ab plane": 0.17, "along c": 0.16}, "electron_density_of_states_mass_mₑ": 0.16, "effective_density_of_conduction_states_at_300_K_per_cm3": 1.6e+18, "conduction_bottom_at": "Γ", "distance_to_the_next_conduction_band_eV": 2.72, "hole_mass_mₑ": 2.0, "hole_masses_by_direction_mₑ": {"in the ab plane": 1.5, "along c": 5.5}, "hole_density_of_states_mass_mₑ": 3.4, "effective_density_of_valence_states_at_300_K_per_cm3": 1.6e+20, "valence_top_at": "Γ", "distance_to_the_next_valence_band_eV": 0.0}, "structure": {"cell": {"a": 6.438, "c": 16.04}, "sites": [["In", "3a", 0, 0, 0], ["In", "6c", 0, 0, 0.3642], ["In", "9d", 0.5, 0, 0.5], ["O", "18h", 0.1578, 0.8422, 0.0815], ["N", "6c", 0, 0, 0.2333]], "relaxed_in": "r²SCAN", "starting_structure": "a calculated one from the Materials Project"}, "ground_state": {"method": "r²SCAN", "program": "dft", "energy_above_hull_meV_per_atom": 42, "magnetic_order": "none"}, "notes_on_the_results": {"notes": ["Two bands meet at the valence top, to within 5 meV.", "The gap of these bands, 0.55 eV, is well under HSE06's with spin–orbit coupling, 1.34, so a light band's mass is probably too light.", "The remaining notes are on the crystal's structure and ground state.", "Learned potentials relaxed some other structures of this formula and put them higher, and DFT didn't calculate them, so one may still be lower."], "on_the_method": {"known_error": "These bands' gap is far from HSE06's, which our tests don't cover, and a light band's mass can then be off by a factor of two or more."}}, "run_times": {"this_property": ["r²SCAN single point with band energies, 2 runs (14 atoms, 5×5×5 k-mesh): 13 s (bands at 44 k-points) and 19 s (bands at 64 k-points) on 4 vCPUs (AMD EPYC).", "r²SCAN single point with band energies, 4 runs (14 atoms, 5×5×5 k-mesh): from 9 s (bands at 188 k-points) to 14 s (bands at 320 k-points) on 16 vCPUs (AMD EPYC), summing to 45 s.", "BoltzTraP2, band interpolation and Boltzmann transport (14 atoms, 3 bands, 424 irreducible k-points): 20 s on 4 vCPUs (AMD EPYC).", "Together these used 15 vCPU-minutes."]}}